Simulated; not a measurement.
{"formula": "HgCoF2", "space_group": "R-3m", "property": "magnetic ground state among collinear orders", "method": {"name": "r²SCAN+U+rVV10 (U = 2.3 eV on Co)", "program": "dft", "known_error": "On oxides and halides with a U in our tests, it told rightly whether a magnet has a net moment or is an antiferromagnet in 158 of 184, missed measured ordered moments by 0.3 μB on average, and gave an order to 10 of 11 that really have none. Its competing phases and elements may have used any of our builds. Put on one zero, their energies agreed within 0.13 meV per atom in nine of ten, but about one magnetic run in fifty ended in another state."}, "notes": ["The moments are spins alone, and a site's is that within a sphere whose radius is about 0.4 of its atom's shortest bond.", "The values with spin–orbit coupling rest on a further run, with no atom moved and the spins started along c. All the others leave it out.", "Moments that are too large can reverse the polarisation's sign, as they do in iron."], "caution": "Some of these results are doubtful; see the notes after them.", "structure": {"cell": {"a": 3.167, "c": 24.114}, "sites": [["Hg", "3a", 0, 0, 0], ["Co", "3b", 0, 0, 0.5], ["F", "6c", 0, 0, 0.1279]], "relaxed_in": "r²SCAN+U+rVV10 (U = 2.3 eV on Co)", "starting_structure": "a calculated one from the Alexandria database"}, "values": {"magnetic_order": "ferromagnetic", "kind_of_order_is_decided_in_this_method": false, "net_moment_μB_per_formula_unit": 3.0, "magnetisation_T": 0.5, "site_moments_μB": {"Co": 2.65, "F": 0.08}, "spin_polarisation_at_fermi_level_percent": -27, "with_spin_orbit": {"sizes_of_spin_moments_μB": {"Co": 2.64}, "net_spin_moment_μB_per_formula_unit": 2.99}, "without_it_on_the_same_k_points": {"sizes_of_spin_moments_μB": {"Co": 2.65}, "net_spin_moment_μB_per_formula_unit": 3.0}, "list_of_orders": [{"order": "parallel spins", "energy_meV_per_magnetic_atom": 0}, {"order": "spins opposed in none of the Co–Co pairs at 3.17 Å, none at 5.49 Å and all at 8.25 Å", "energy_meV_per_magnetic_atom": 0.0}, {"order": "spins opposed in 1/3 of the Co–Co pairs at 3.17 Å, 2/3 at 5.49 Å and 1/6 at 8.25 Å", "energy_meV_per_magnetic_atom": 0.2}, {"order": "spins opposed in 2/3 of the Co–Co pairs at 3.17 Å, 1/3 at 5.49 Å and 1/3 at 8.25 Å", "energy_meV_per_magnetic_atom": 0.4}]}, "ground_state": {"method": "r²SCAN+U+rVV10", "program": "dft", "energy_above_hull_meV_per_atom": 144}, "notes_on_the_results": {"notes": ["By their coarse meshes of k-points, the list's energies can be several meV off.", "The polarisation is averaged over about 0.1 eV, and is negative since it favours the minority spin.", "In a separate calculation of its elastic constants at 0 K, a strain lowered the structure's energy, so it came out mechanically unstable. These values are for it undistorted.", "The crystal's strongest bonds, judged by their lengths, formed layers before its relaxation, and now form a three-dimensional network.", "The magnetic order is undecided, since the lowest states are too close to rank with confidence. One of them has opposed spins and no net moment, and the values are for another.", "This is the lowest state found from ten collinear starts. The list's distances and energies, per Co, are from rougher runs with fewer k-points, on the structure relaxed from parallel spins. With the two compared states relaxed and with the full k-points, the best other state lies within 0.1 meV per Co of it. The list leaves out further states, from +0.5 up.", "The Co ions lie on a symmetry axis and, by a rough count from the net moment, may have their d level partly filled, and no run started from a Jahn–Teller distortion that alternates from ion to ion. So r²SCAN+U+rVV10 could have missed a gap that needs such a distortion, or an order of the orbitals or charges.", "The electrons with a U may settle in several states, and this is the lowest that a search found in this cell.", "The crystal comes out as a metal with its U, which suits insulators: a U favours moments, and an order of charges or orbitals that would open a gap can be missed."]}}